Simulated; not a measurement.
{"material": "PtTeSe on PdSe₂", "family": "stacked monolayers of transition-metal dichalcogenides", "design": {"first": "PdSe2", "second": "PtTeSe"}, "what": "The band offsets of one monolayer on another. The barrier for an electron is the second sheet's conduction edge less the first's, and for a hole the first's valence edge less the second's. Where a sheet's two faces are of different elements, the one named last faces the other sheet. A polar sheet's free structure may be given either way up. No sheet's stability was tested. Structures are Cartesian, in Å.", "method": "The programs are VASP 6.6.1 (our patched build r9) and our DFT code, both without spin polarisation. Each free sheet is relaxed in r²SCAN+rVV10 in VASP, within its structure type, after a rough relaxation in PBEsol. Its band edges against the vacuum are from HSE06 in VASP, plus a shift by spin–orbit coupling. Its r²SCAN edges, which are given for comparison, are also VASP's, without the coupling. For PdSe₂, the spin–orbit shift is from r²SCAN in VASP. For PtTeSe, the spin–orbit shift is from r²SCAN in VASP. The rise in the vacuum level across PtTeSe is from HSE06 in VASP, without the coupling. A slightly strained common cell gives the spacing, the binding and the dipole that joining makes, which is added to the offsets. The stack is relaxed in r²SCAN+rVV10 in VASP, with no dipole correction, and then in our DFT code, with a dipole correction, to forces of 0.03 eV/Å. Its binding and dipole are from single points in r²SCAN+rVV10 in our DFT code, with a dipole correction and without spin–orbit coupling. The common cell stands for a twisted or incommensurate stack, on which the spacing and binding depend. The sheets' mixing of states and screening of each other are left out, as are excitons, and an alloy is one ordered cell. The check against measurements used only VASP, with spin–orbit shifts from r²SCAN, so the steps in our DFT code are untested against measurement.", "check_against_measurements": {"summary": "Five measured barriers for electrons, all between dichalcogenides of Mo, W or Pt, were missed by 0.07 eV on average, and the difference between two that share a sheet by 0.13 eV, against 0.29 for predicting no change. Three are differences of excitons' energies that neglect their binding, so are probably too small (Baranowski 2017, Catanzaro 2023, Zhao 2024), one is converted from a valence offset (Li 2021, with Goryca 2019's gaps), and the only one from tunnelling spectra was missed by 0.26 eV (Zhang 2025). No polar sheet, no sheet of Zr, Hf or Pd, and no gap or binding energy was checked.", "properties": {"barrier for electrons": {"bar": "missed, with only five measured junctions and four independent changes, where it asks for six of each (their error in a change was 0.13 eV, against 0.29 for predicting none)", "least_change_taken_as_resolved": "0.3 eV"}}, "failed": {"barrier for holes": "an error in a change of 1.12 eV, against a bar of 0.35 and 1.07 for predicting no change, mostly through three doubtful measurements among nine"}}, "caution": "Some of these results are doubtful; see the notes after them.", "first": {"name": "PdSe2", "formula": "PdSe2", "structure_type": "pentagons, like PdSe₂", "edges_against_the_facing_vacuum_eV": {"r2SCAN": {"valence": -5.602, "conduction": -3.962}, "HSE06": {"valence": -6.01, "conduction": -3.734}, "HSE06_with_spin_orbit_shift": {"valence": -6.001, "conduction": -3.749}}, "edges_in_this_cell's_zone": ["0.42 Å⁻¹ from Γ", "0.58 Å⁻¹ from Γ"], "gap_eV": 2.252, "least_direct_gap_eV": 2.351, "vacuum_rise_from_far_to_facing_side_eV": 0.0, "before_relaxing": {"symbols": ["Pd", "Pd", "Se", "Se", "Se", "Se"], "cell": [[5.7498, 0.0, 0.0], [0.0, 5.8793, 0.0], [0.0, 0.0, 15.3986]], "positions": [[0.0, 0.0, 7.6993], [2.8749, 2.93965, 7.6993], [2.242422, -0.67612, 7.0], [-2.242422, 0.67612, 8.3986], [0.632478, 2.26353, 7.0], [-0.632478, -2.26353, 8.3986]]}, "relaxed": {"symbols": ["Pd", "Pd", "Se", "Se", "Se", "Se"], "cell": [[5.646176, 0.0, 0.0], [0.0, 5.847984, 0.0], [0.0, 0.0, 15.520992]], "positions": [[0.0, 0.0, 7.760496], [2.823088, 2.923992, 7.760496], [2.21653, 5.15414, 7.0], [3.429645, 0.693845, 8.520992], [0.606557, 2.230148, 7.0], [5.039618, 3.617837, 8.520992]]}}, "second": {"name": "PtTeSe", "formula": "PtTeSe", "structure_type": "octahedra, like CdI₂", "edges_against_the_facing_vacuum_eV": {"r2SCAN": {"valence": -5.848, "conduction": -4.722}, "HSE06": {"valence": -5.997, "conduction": -4.565}, "HSE06_with_spin_orbit_shift": {"valence": -5.727, "conduction": -4.596}}, "edges_in_this_cell's_zone": ["Γ", "0.82 Å⁻¹ from Γ"], "gap_eV": 1.131, "least_direct_gap_eV": 1.656, "vacuum_rise_from_far_to_facing_side_eV": 0.883, "before_relaxing": {"symbols": ["Se", "Pt", "Te"], "cell": [[3.6608, 0.0, 0.0], [-1.8304, 3.170346, 0.0], [0.0, 0.0, 17.188142]], "positions": [[-0.0, 2.113564, 7.0], [0.0, 0.0, 8.444454], [1.8304, 1.056782, 10.188142]]}, "relaxed": {"symbols": ["Se", "Pt", "Te"], "cell": [[3.832608, 0.0, 0.0], [-1.916304, 3.319136, 0.0], [0.0, 0.0, 16.727501]], "positions": [[-0.0, 2.212757, 7.0], [-0.0, 0.0, 8.309944], [1.916304, 1.106379, 9.727501]]}}, "alignment": "type I, with both carriers lowest in PtTeSe", "barriers_from_first_into_second_eV": {"electron": -0.72, "hole": -0.401}, "stack": {"principal_strains": [[-0.0084, -0.0101], [0.0104, 0.0087]], "spacing_A": 3.008, "rigid_binding_meV_per_A2": 18.01, "rise_of_second_sheet_by_the_dipole_eV": 0.127, "before_relaxing": {"symbols": ["Pd", "Pd", "Se", "Se", "Se", "Se", "Pd", "Pd", "Se", "Se", "Se", "Se", "Pd", "Pd", "Se", "Se", "Se", "Se", "Pd", "Pd", "Se", "Se", "Se", "Se", "Pd", "Pd", "Se", "Se", "Se", "Se", "Pd", "Pd", "Se", "Se", "Se", "Se", "Se", "Pt", "Te", "Se", "Pt", "Te", "Se", "Pt", "Te", "Se", "Pt", "Te", "Se", "Pt", "Te", "Se", "Pt", "Te", "Se", "Pt", "Te", "Se", "Pt", "Te", "Se", "Pt", "Te", "Se", "Pt", "Te", "Se", "Pt", "Te", "Se", "Pt", "Te", "Se", "Pt", "Te", "Se", "Pt", "Te", "Se", "Pt", "Te"], "cell": [[11.597319, 0.0, 0.0], [-5.79866, 16.76798, 0.0], [0.0, 0.0, 21.524493]], "positions": [[0.0, 11.178654, 7.760496], [2.89933, 8.38399, 7.760496], [5.110668, 8.984441, 7.0], [0.687993, 7.78354, 8.520992], [2.211338, 10.578204, 7.0], [3.587323, 6.189778, 8.520992], [5.79866, 11.178654, 7.760496], [-2.89933, 8.38399, 7.760496], [-0.687992, 8.984441, 7.0], [6.486652, 7.78354, 8.520992], [-3.587322, 10.578204, 7.0], [9.385982, 6.189778, 8.520992], [0.0, 5.589327, 7.760496], [2.89933, 2.794663, 7.760496], [5.110668, 3.395114, 7.0], [0.687993, 2.194214, 8.520992], [2.211338, 4.988877, 7.0], [3.587323, 0.600451, 8.520992], [5.79866, 5.589327, 7.760496], [8.697989, 2.794663, 7.760496], [-0.687992, 3.395114, 7.0], [6.486652, 2.194214, 8.520992], [8.009998, 4.988877, 7.0], [9.385982, 0.600451, 8.520992], [0.0, 0.0, 7.760496], [-2.89933, 13.973317, 7.760496], [-0.687992, 14.573768, 7.0], [6.486652, 13.372867, 8.520992], [-3.587322, 16.16753, 7.0], [-2.211337, 11.779104, 8.520992], [5.79866, 0.0, 7.760496], [2.89933, 13.973317, 7.760496], [5.110668, 14.573768, 7.0], [0.687993, 13.372867, 8.520992], [2.211338, 16.16753, 7.0], [3.587323, 11.779104, 8.520992], [4.175773, 11.348654, 11.796992], [4.175773, 13.584384, 13.106936], [2.242887, 12.466519, 14.524493], [6.10866, 7.995058, 11.796992], [6.10866, 10.230788, 13.106936], [4.175773, 9.112922, 14.524493], [8.041546, 4.641462, 11.796992], [8.041546, 6.877192, 13.106936], [6.10866, 5.759326, 14.524493], [9.974433, 1.287866, 11.796992], [9.974433, 3.523596, 13.106936], [8.041546, 2.40573, 14.524493], [0.31, 11.348654, 11.796992], [0.31, 13.584384, 13.106936], [-1.622887, 12.466519, 14.524493], [2.242887, 7.995058, 11.796992], [2.242887, 10.230788, 13.106936], [0.31, 9.112922, 14.524493], [4.175773, 4.641462, 11.796992], [4.175773, 6.877192, 13.106936], [2.242887, 5.759326, 14.524493], [6.10866, 1.287866, 11.796992], [6.10866, 3.523596, 13.106936], [4.175773, 2.40573, 14.524493], [2.242887, 14.70225, 11.796992], [8.041546, 0.17, 13.106936], [0.31, 15.820115, 14.524493], [-3.555773, 11.348654, 11.796992], [-3.555773, 13.584384, 13.106936], [6.10866, 12.466519, 14.524493], [-1.622887, 7.995058, 11.796992], [-1.622887, 10.230788, 13.106936], [8.041546, 9.112922, 14.524493], [0.31, 4.641462, 11.796992], [0.31, 6.877192, 13.106936], [-1.622887, 5.759326, 14.524493], [2.242887, 1.287866, 11.796992], [2.242887, 3.523596, 13.106936], [0.31, 2.40573, 14.524493], [-1.622887, 14.70225, 11.796992], [4.175773, 0.17, 13.106936], [-3.555773, 15.820115, 14.524493], [6.10866, 14.70225, 11.796992], [0.31, 0.17, 13.106936], [4.175773, 15.820115, 14.524493]]}, "relaxed": {"symbols": ["Pd", "Pd", "Se", "Se", "Se", "Se", "Pd", "Pd", "Se", "Se", "Se", "Se", "Pd", "Pd", "Se", "Se", "Se", "Se", "Pd", "Pd", "Se", "Se", "Se", "Se", "Pd", "Pd", "Se", "Se", "Se", "Se", "Pd", "Pd", "Se", "Se", "Se", "Se", "Se", "Pt", "Te", "Se", "Pt", "Te", "Se", "Pt", "Te", "Se", "Pt", "Te", "Se", "Pt", "Te", "Se", "Pt", "Te", "Se", "Pt", "Te", "Se", "Pt", "Te", "Se", "Pt", "Te", "Se", "Pt", "Te", "Se", "Pt", "Te", "Se", "Pt", "Te", "Se", "Pt", "Te", "Se", "Pt", "Te", "Se", "Pt", "Te"], "cell": [[11.597319, 0.0, 0.0], [-5.79866, 16.76798, 0.0], [0.0, 0.0, 21.547643]], "positions": [[-0.045943, 11.124726, 7.725058], [2.845475, 8.400893, 7.752452], [5.041967, 8.939825, 6.843667], [0.645642, 7.91181, 8.687816], [2.154492, 10.581906, 6.865347], [3.555521, 6.282196, 8.713695], [5.737875, 11.113394, 7.754219], [-2.9542, 8.389979, 7.801886], [-0.72282, 8.890908, 6.993511], [6.388811, 7.872206, 8.501291], [-3.630062, 10.57554, 6.940763], [9.277756, 6.270989, 8.835035], [-0.063428, 5.608663, 8.229766], [2.851444, 2.77423, 8.204431], [5.007407, 3.378299, 7.233235], [0.662669, 2.16693, 9.108764], [2.10441, 4.945014, 7.389345], [3.591643, 0.541093, 8.870129], [5.744711, 5.59079, 7.951043], [8.638273, 2.769093, 8.22136], [-0.712635, 3.354783, 7.553351], [6.373859, 2.203782, 8.798783], [7.998859, 4.937932, 7.307239], [9.245189, 0.504681, 8.969499], [-5.86348, 16.731707, 8.302987], [-2.957483, 13.924265, 8.016694], [-0.77323, 14.575623, 7.162632], [6.434809, 13.212174, 8.759393], [-3.685562, 16.16736, 7.400969], [-2.246038, 11.658883, 8.554477], [5.759058, -0.028652, 8.002855], [2.841916, 13.933246, 7.970875], [5.082594, 14.583481, 7.346619], [0.607057, 13.296297, 8.623947], [2.198191, 16.17459, 7.226818], [3.487617, 11.645243, 8.537022], [4.263449, 11.377995, 11.743834], [4.229883, 13.615954, 13.032604], [2.285134, 12.475956, 14.389477], [6.155671, 8.002779, 11.778066], [6.156955, 10.250479, 13.05894], [4.19841, 9.124438, 14.424925], [8.06381, 4.626593, 11.759933], [8.089194, 6.88744, 13.03271], [6.160609, 5.773897, 14.447474], [10.034439, 1.317435, 11.839695], [10.022854, 3.556873, 13.061918], [8.107202, 2.427192, 14.489113], [0.365626, 11.370541, 11.669732], [0.359099, 13.599582, 12.988969], [-1.574147, 12.473504, 14.37644], [2.317415, 8.005354, 11.712431], [2.296693, 10.252032, 12.981295], [0.353411, 9.151551, 14.366633], [4.241934, 4.620558, 11.76535], [4.225183, 6.882533, 13.03864], [2.271821, 5.79783, 14.427701], [6.167435, 1.269657, 11.828876], [6.157372, 3.521833, 13.085687], [4.206487, 2.414091, 14.484146], [2.306293, 14.74709, 11.73704], [8.099601, 0.177427, 13.09911], [0.358948, 15.792656, 14.450385], [-3.557711, 11.370325, 11.725281], [-3.517309, 13.612351, 13.016638], [6.159043, 12.49473, 14.432551], [-1.594386, 8.003853, 11.697255], [-1.58082, 10.252304, 12.965716], [8.119558, 9.130653, 14.415152], [0.357792, 4.664995, 11.729778], [0.358717, 6.903697, 12.993583], [-1.557276, 5.805427, 14.427403], [2.271563, 1.303387, 11.836344], [2.285388, 3.546678, 13.0634], [0.353319, 2.470367, 14.498159], [-1.585619, 14.73998, 11.722561], [4.218567, 0.169366, 13.085969], [-3.505406, 15.806752, 14.481347], [6.149738, 14.796316, 11.774171], [0.357096, 0.202452, 13.130919], [4.225022, 15.810458, 14.499014]]}}, "notes_on_the_results": {"warnings": ["In this cell PdSe₂ ripples by 0.7 Å from crest to trough, in r²SCAN+rVV10. The spacing is between the faces' mean heights, and the binding is against the sheets held in that shape. The cell compresses that sheet, which probably enlarges the ripple."]}, "run_times": ["relaxation in r²SCAN+rVV10, in our DFT code (81 atoms): 357 s on 16 vCPUs (Intel Xeon).", "single point in r²SCAN+rVV10, in our DFT code, 3 runs (36 to 81 atoms): 32 to 60 s each on 16 vCPUs (AMD EPYC)."]}